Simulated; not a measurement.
{"formula": "AgZn3GaS5", "space_group": "P1", "property": "point defect", "of": {"defect": "Ga on Zn's site", "site": ["Zn", "1a", 0.497, 0.3434, 0.9973]}, "method": {"name": "r²SCAN supercell at one k-point, searched from several starting structures in PBEsol, corrected for its size, and set against HSE06's band edges", "program": "VASP 6.6.1, with our DFT code for the band edges and the permittivity, and pydefect 0.10.1 for the correction", "known_error": "This sort of defect wasn't checked systematically, but donors' levels deeper than 0.1 eV were 0.4 eV from measured ones on average, and anion vacancies' 0.6 eV; formation energies were 0.5 eV off for Schottky and Frenkel pairs, nearly all in halides, and a like calculation of neutral oxygen vacancies was 0.8 eV off."}, "notes": ["The remaining notes are on the crystal's structure and ground state.", "r²SCAN puts Cu's and Ag's filled d levels too high, so such a compound's gap is typically 0.6 to 1.1 eV too narrow, and can close."], "caution": "Some of these results are doubtful; see the notes after them.", "values": {"host_band_gap_eV": 2.85, "stable_charges": [1, 0], "further_charges_may_be_stable": true, "transition_levels": [{"charges": "+1/0", "above_valence_band_eV": null, "below_conduction_band_eV": null}], "formation_energy_with_fermi_level_at_valence_band_top_eV": {"+1": -1.29, "0": null, "-1": 4.3}, "formation_energy_with_fermi_level_in_mid_gap_eV": 0.14, "growth_for_these_energies": {"favours_the_defect": "most", "chemical_potentials_from_elements_at_0_K_eV": {"Ga": -0.94, "Zn": -1.17}, "in_equilibrium_with": ["the phases into which the crystal would decompose, in its place", "elemental Ag", "solid ZnS from the Materials Project", "solid AgGaS₂ from the Materials Project", "solid ZnGa₂S₄ from the Materials Project"]}, "opposite_growth": {"chemical_potentials_from_elements_at_0_K_eV": {"Ga": -2.29, "Zn": -1.93}, "in_equilibrium_with": ["the phases into which the crystal would decompose, in its place", "solid ZnS from the Materials Project", "solid AgGaS₂ from the Materials Project", "solid AgS₂ (structure by analogy)", "solid Ag₂S from the Materials Project"], "adds_to_formation_energy_eV": 0.59}, "unpaired_electrons": {"+1": 0, "0": 1}}, "structure": {"cell": {"a": 6.339, "b": 6.667, "c": 10.193, "alpha": 70.97, "beta": 90, "gamma": 89.96}, "sites": [["Ag", "1a", 0, 0, 0], ["Ag", "1a", 0.4981, 0.1329, 0.4015], ["Zn", "1a", 0.0056, 0.7866, 0.407], ["Zn", "1a", 0.0064, 0.4077, 0.1982], ["Zn", "1a", 0.497, 0.3434, 0.9973], ["Zn", "1a", 0.5087, 0.9243, 0.8072], ["Zn", "1a", 0.512, 0.5241, 0.6027], ["Zn", "1a", 1.0029, 0.596, 0.8029], ["Ga", "1a", 0.0052, 0.1915, 0.6002], ["Ga", "1a", 0.5057, 0.7268, 0.2027], ["S", "1a", 0.1007, 0.1283, 0.4016], ["S", "1a", 0.1356, 0.5154, 0.6051], ["S", "1a", 0.1349, 0.3567, 1.0011], ["S", "1a", 0.1393, 0.9303, 0.784], ["S", "1a", 0.1457, 0.7206, 0.2161], ["S", "1a", 0.6025, 0.9985, 0.0085], ["S", "1a", 0.6338, 0.6, 0.7976], ["S", "1a", 0.6369, 0.7737, 0.4], ["S", "1a", 0.6377, 0.4181, 0.1877], ["S", "1a", 0.6456, 0.1926, 0.6179]], "relaxed_in": "r²SCAN", "starting_structure": "a calculated one from the Materials Project"}, "ground_state": {"method": "r²SCAN", "program": "our DFT code", "energy_above_hull_meV_per_atom": 13, "magnetic_order": "none"}, "notes_on_the_results": {"notes": ["Charges from +1 to −1 were calculated, in a supercell of 80 atoms whose images lie 12.0 Å apart. There, at one mean-value k-point, away from Γ, VASP relaxed twelve defect structures with PBEsol, and then, with r²SCAN, the best at each charge that the defect held. A relaxation stops, often at its first step in the second functional, once it is predicted to gain under 4 meV more in the first or 8 meV in the second, and that gain is counted. One that runs out of steps may have up to 50 meV left. The size correction (after Kumagai and Oba) uses a static permittivity of 8.5 to 8.9 by axis. Of three sites it is on the one that is lowest at a charge of +1, by 0.10 and 0.20 eV in PBEsol. Its other charges were started only there, and on another site its levels may differ. Of the six sites that Zn has, only three were calculated.", "Aligned by the mean electrostatic potential, HSE06's valence-band top lies 0.48 eV below r²SCAN's, and its conduction-band bottom 0.21 eV above r²SCAN's, whose gap is 2.16 eV with the supercell's settings. Unless it is said below, a deep level stays put while those edges move, so its depth changes by that edge's shift.", "It isn't known whether the defect can turn negative.", "At a charge of +1, it has 4 S at 2.26 to 2.31 Å, where Zn had 4 S at 2.30 to 2.36 Å. At a charge of 0 the defect has the localised electron. 38% of its orbital is on one Ga, with 41% in all on four S nearby. The Ga's 4 bonds to S, of 2.26 to 2.31 Å, lengthen by between 0.14 and 0.20 Å.", "At a charge of −1 it or the atoms near it can rearrange, but the best such structure that was found misses being stable by 0.11 eV where it comes nearest: it has 3 S at 2.38 to 2.58 Å, 1 Zn at 2.61 Å and 1 Ga at 2.89 Å, where Zn had 4 S at 2.30 to 2.36 Å (of which 1 S is now 3.74 Å away), and lies 1.5 Å off the site.", "These energies put the crystal 13 meV per atom above its competing phases of other formulas, which is within the functional's error, so it is taken as level with them, which narrows the chemical potentials' range or fixes them.", "The following capture's numbers are only for information, and aren't settled, since the energy of one of its two charges isn't. At a charge of 0 the defect can capture a hole from the valence-band top, which frees 2.63 eV. The atoms then move, by 3.7 amu^½ Å in mass-weighted distance, and give 0.74 eV to phonons, so the emission peaks at 1.89 eV. Of that relaxation, 0.09 eV is the correction for the cell's size, mostly for the ions' polarisation beyond it. The motion and its forces are only those within the cell. By the forces that set off that motion, the phonons' mean energy is 32 meV, and so the Huang–Rhys factor is 23. That makes the band 0.36 eV wide at half its height in the cold, and 0.49 eV at 300 K. The two states' parabolas cross 1.2 eV up, which is the classical barrier to capture without light. Any error in HSE06's gap passes into these energies.", "At a charge of 0 the electron is loosely trapped. In our tests such ones came out up to 1.1 eV deeper than in HSE06, so that charge's energy and levels aren't settled.", "These numbers aren't settled, and are only for information. With the Fermi level at the valence-band top, the formation energy came out at 1.34 eV at a charge of 0. A localised carrier's energy is from an orbital of the distorted cell without it, and moves with its band edge from r²SCAN to HSE06. Counted from the valence-band top, the runs put the level (+1/0) at 2.63 eV.", "With the Fermi level less than 1.29 eV above the valence-band top its energy is below zero, so it would form until it had pushed the Fermi level back.", "Only the nearest neighbours are listed, so longer bonds may be left out. HSE06 often makes so wide a gap too narrow, by a few tenths of an eV or, in the widest, by over 2 eV, so levels may lie further from one edge or both than is given, and one just inside the true gap may be missed. The edges' error also passes into the formation energies of charged states, and of those with a shallow or localised carrier."]}, "run_times": {"this_property": ["Our DFT code, r²SCAN single point (20 atoms, 24 k-points): 15 s on 4 vCPUs (AMD EPYC 9R45).", "Our DFT code, HSE06 single point (20 atoms, 24 k-points): 3.4 min on 16 vCPUs (AMD EPYC).", "Our DFT code, r²SCAN single point with band energies (20 atoms, 75 k-points, bands at 4 k-points): 51 s on 4 vCPUs (AMD EPYC 9R45).", "Our DFT code, r²SCAN DFPT Γ-point phonons, permittivity and Born charges with their ground state (20 atoms, 36 k-points, further k-points of its own for the field's response): 3.8 min on 16 vCPUs (AMD EPYC).", "pydefect, finite-size charge corrections, 16 runs: 2 to 4 s each on 4 vCPUs, summing to 41 s.", "Its runs, timed or not, include those on the perfect crystal, and any on an element, but not those behind its hull of competing phases."]}}